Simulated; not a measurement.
{"material": "amorphous Y₁O₁.₂₉N₀.₁₄ on 4H-SiC", "family": "amorphous insulators on GaN and silicon carbide", "design": {"channel": "4H-SiC", "host": "Y", "guest": "Y", "share": 0.1, "nitrogen": 0.1}, "what": "one cell of amorphous Y₁O₁.₂₉N₀.₁₄", "formula": "Y42N6O54", "method": "Quenched from the melt with the learned potential PET-MAD, which also gave the vibrations, and relaxed with its cell in r²SCAN (our DFT code). The gap with vibrations is from one snapshot, so its difference from the gap at rest is noisy. A gap is at Γ. It passes over one filled level for every 20 anions, and up to as many empty ones that are spread over fewer than ten atoms. The optical permittivity is from r²SCAN in VASP.", "check_against_measurements": {"summary": "Barriers for holes were compared with 18 photoemission values from three groups, mostly of simple oxides on GaN. A change of insulator within one group's values was 0.63 eV off, against 1.03 eV for predicting no change, but among the metal oxides alone it was hardly better than predicting no change. Barriers for electrons failed the same check (1.6 eV off, no better than no change), and oxynitrides, the interface's own dipole and the other properties are unchecked.", "properties": {"barrier for holes": {"bar": "missed, with an error in a change of 0.63 eV, where 0.5 was allowed and predicting no change gives 1.03", "least_change_taken_as_resolved": "0.65 eV"}}, "failed": {"barrier for electrons": "an error in a change of 1.63 eV, against a bar of 0.50 and 1.60 for predicting no change"}}, "known_limit": "Against 12 measured cases on GaN and SiC, ten of this method's conduction edges were within about 0.8 eV, as often high as low. MgO's was about 3 eV too low, and that of an oxide of Al and Ti 1.5 eV too high. So a change in the barrier for electrons between insulators was no better than predicting none.", "caveats": ["By our own rule, a cell is partly crystallised if its cations' strongest Bragg peak is over half a perfect crystal's. Glassy ones have 0.15 to 0.4 of it, and some lie between.", "The hybrid's gaps of these glasses can miss those of real films by about 2 eV either way. Silica's is 9.9 eV against a measured 8.9 (Afanas'ev and Stesmans, 2000), and MgO's barriers on GaN are 2.3 eV for holes and 0.1 for electrons, against a measured 1.2 and 2.8 (Supardan and colleagues, 2019)."], "quench_ps": 13.8, "partly_crystallised": false, "density_g_cm3": 4.943, "optical_permittivity_zz": 4.038, "gap_ev": {"r2scan": 2.935, "hse06": 3.734, "dielectric_dependent_pbe0": 4.441, "dielectric_dependent_pbe0_with_vibrations": 4.399}, "cations": {"Y": {"anions_around": 6.048, "median_bond_angstrom": 2.292}}, "largest_force_left_ev_angstrom": 0.051, "structure_from_learned_potential": {"lattice_angstrom": [[11.713, 0.0, 0.0], [0.0, 11.713, 0.0], [0.0, 0.0, 11.713]], "sites_fractional": [["O", 0.2312, 0.2026, 0.0299], ["O", 0.0634, 0.8139, 0.5195], ["Y", 0.4459, 0.2222, 0.4703], ["O", 0.1516, 0.416, 0.9549], ["Y", 0.4221, 0.499, 0.5083], ["Y", 0.1858, 0.6708, 0.5708], ["N", 0.8701, 0.906, 0.8177], ["Y", 0.9239, 0.0424, 0.9335], ["O", 0.8853, 0.6164, 0.7319], ["O", 0.0245, 0.193, 0.9061], ["Y", 0.9753, 0.0248, 0.2267], ["O", 0.4191, 0.0074, 0.0772], ["Y", 0.9386, 0.7945, 0.6846], ["O", 0.2118, 0.0363, 0.2366], ["O", 0.5484, 0.4852, 0.8781], ["Y", 0.3707, 0.2999, 0.1112], ["Y", 0.6888, 0.5611, 0.7781], ["Y", 0.4576, 0.825, 0.0294], ["O", 0.9773, 0.4507, 0.227], ["Y", 0.7194, 0.9691, 0.7081], ["O", 0.4324, 0.7505, 0.8643], ["Y", 0.6967, 0.2841, 0.5777], ["Y", 0.6906, 0.0507, 0.3418], ["Y", 0.2039, 0.2034, 0.3411], ["O", 0.5801, 0.937, 0.2304], ["O", 0.3488, 0.8491, 0.3533], ["O", 0.0389, 0.6152, 0.0076], ["O", 0.5252, 0.694, 0.1425], ["N", 0.0367, 0.9657, 0.0595], ["N", 0.7414, 0.3871, 0.7268], ["Y", 0.0551, 0.3126, 0.0818], ["N", 0.8319, 0.9154, 0.5573], ["O", 0.0398, 0.8497, 0.2856], ["Y", 0.507, 0.7611, 0.7049], ["N", 0.8584, 0.7475, 0.1052], ["O", 0.2748, 0.991, 0.8488], ["O", 0.3807, 0.3189, 0.8505], ["O", 0.3904, 0.4886, 0.1076], ["O", 0.763, 0.6843, 0.3511], ["N", 0.0279, 0.3853, 0.7249], ["Y", 0.167, 0.9235, 0.3953], ["Y", 0.4157, 0.9291, 0.5142], ["Y", 0.1907, 0.2617, 0.8518], ["Y", 0.6989, 0.7929, 0.2029], ["O", 0.1902, 0.6377, 0.214], ["O", 0.7681, 0.16, 0.9571], ["O", 0.5193, 0.9514, 0.6695], ["Y", 0.3815, 0.5048, 0.7987], ["O", 0.9299, 0.2091, 0.1887], ["Y", 0.8975, 0.8039, 0.4036], ["Y", 0.1365, 0.4954, 0.3316], ["O", 0.0698, 0.3162, 0.4316], ["O", 0.054, 0.5497, 0.5015], ["O", 0.7309, 0.5942, 0.9607], ["O", 0.5117, 0.6015, 0.3819], ["O", 0.5635, 0.3712, 0.4588], ["O", 0.8899, 0.3838, 0.9951], ["O", 0.8121, 0.1453, 0.6872], ["Y", 0.5731, 0.5175, 0.0589], ["Y", 0.0645, 0.5508, 0.8343], ["O", 0.1969, 0.3506, 0.2123], ["O", 0.255, 0.8085, 0.0297], ["O", 0.8046, 0.1764, 0.4404], ["Y", 0.0534, 0.7793, 0.1114], ["O", 0.6421, 0.8813, 0.0073], ["O", 0.1039, 0.7197, 0.7417], ["Y", 0.8809, 0.2917, 0.8216], ["O", 0.3284, 0.7957, 0.628], ["Y", 0.1719, 0.3524, 0.5925], ["Y", 0.8732, 0.555, 0.0932], ["O", 0.3054, 0.3421, 0.4559], ["Y", 0.9101, 0.3143, 0.3478], ["O", 0.5286, 0.055, 0.4304], ["O", 0.2495, 0.6074, 0.8735], ["O", 0.5688, 0.313, 0.0413], ["Y", 0.9216, 0.0793, 0.547], ["Y", 0.4107, 0.0178, 0.2634], ["O", 0.0488, 0.0735, 0.4021], ["O", 0.8198, 0.9306, 0.2887], ["Y", 0.9138, 0.4832, 0.6059], ["O", 0.5276, 0.2205, 0.6494], ["Y", 0.6755, 0.5182, 0.3631], ["O", 0.3012, 0.0628, 0.4651], ["O", 0.6829, 0.7635, 0.7548], ["O", 0.7143, 0.4633, 0.1858], ["O", 0.5108, 0.5763, 0.6643], ["O", 0.2814, 0.5961, 0.4233], ["Y", 0.5699, 0.2941, 0.8471], ["Y", 0.2502, 0.8005, 0.8329], ["Y", 0.4023, 0.0967, 0.7533], ["Y", 0.6055, 0.0623, 0.0415], ["O", 0.247, 0.2078, 0.6819], ["Y", 0.3754, 0.6754, 0.2819], ["Y", 0.2245, 0.0142, 0.0369], ["O", 0.3925, 0.2048, 0.274], ["O", 0.2729, 0.5035, 0.6452], ["O", 0.8036, 0.4191, 0.4655], ["Y", 0.755, 0.2859, 0.0988], ["Y", 0.2263, 0.5605, 0.0507], ["O", 0.6774, 0.1521, 0.1942], ["Y", 0.7771, 0.779, 0.9323], ["O", 0.5355, 0.1115, 0.8756]]}, "structure_after_r2scan": {"lattice_angstrom": [[11.665, 0.123, 0.242], [0.123, 11.341, 0.113], [0.242, 0.113, 11.897]], "sites_fractional": [["O", 0.2007, 0.2131, 0.032], ["O", 0.0657, 0.8818, 0.5499], ["Y", 0.4333, 0.2137, 0.5259], ["O", 0.1933, 0.4243, 0.8986], ["Y", 0.4214, 0.5035, 0.5155], ["Y", 0.1793, 0.6824, 0.5854], ["N", 0.8571, 0.8978, 0.8186], ["Y", 0.9247, 0.0331, 0.9225], ["O", 0.8714, 0.6172, 0.748], ["O", 0.0284, 0.1533, 0.8299], ["Y", 0.9448, 0.0373, 0.223], ["O", 0.4183, 0.0225, 0.0745], ["Y", 0.937, 0.791, 0.6872], ["O", 0.2167, 0.0509, 0.2377], ["O", 0.5526, 0.4459, 0.8754], ["Y", 0.384, 0.2633, 0.0675], ["Y", 0.677, 0.5513, 0.7799], ["Y", 0.4472, 0.8304, 0.0226], ["O", 0.9639, 0.4696, 0.2391], ["Y", 0.7009, 0.9622, 0.7139], ["O", 0.4154, 0.8747, 0.8553], ["Y", 0.7041, 0.2754, 0.5726], ["Y", 0.6858, 0.05, 0.3492], ["Y", 0.2247, 0.2376, 0.3333], ["O", 0.5798, 0.9514, 0.2303], ["O", 0.3405, 0.8595, 0.362], ["O", 0.0639, 0.5871, 0.0276], ["O", 0.4533, 0.6633, 0.1205], ["N", 0.0246, 0.9691, 0.0666], ["N", 0.7514, 0.3855, 0.7128], ["Y", 0.0778, 0.3582, 0.0829], ["N", 0.8169, 0.893, 0.5612], ["O", 0.032, 0.8514, 0.2956], ["Y", 0.4765, 0.7496, 0.7299], ["N", 0.8588, 0.7418, 0.0972], ["O", 0.2432, 0.0269, 0.8606], ["O", 0.4052, 0.2429, 0.8766], ["O", 0.3838, 0.4491, 0.0362], ["O", 0.7582, 0.6692, 0.341], ["N", 0.0229, 0.3989, 0.7059], ["Y", 0.154, 0.9514, 0.3919], ["Y", 0.3986, 0.9304, 0.5209], ["Y", 0.1984, 0.2216, 0.8421], ["Y", 0.7084, 0.7978, 0.2072], ["O", 0.1996, 0.6543, 0.2103], ["O", 0.7862, 0.179, 0.9348], ["O", 0.5157, 0.9359, 0.6557], ["Y", 0.3736, 0.4676, 0.8165], ["O", 0.9524, 0.2351, 0.1766], ["Y", 0.8918, 0.7804, 0.4156], ["Y", 0.1163, 0.5263, 0.3293], ["O", 0.0794, 0.3602, 0.4374], ["O", 0.0047, 0.6352, 0.5069], ["O", 0.7152, 0.579, 0.9685], ["O", 0.5077, 0.5979, 0.3763], ["O", 0.5602, 0.3649, 0.4783], ["O", 0.9194, 0.3957, 0.9737], ["O", 0.8125, 0.1362, 0.6763], ["Y", 0.564, 0.4955, 0.0537], ["Y", 0.0432, 0.5345, 0.8429], ["O", 0.1937, 0.3879, 0.2171], ["O", 0.2389, 0.8136, 0.0243], ["O", 0.8036, 0.1657, 0.4339], ["Y", 0.0483, 0.7775, 0.1216], ["O", 0.6349, 0.8583, 0.0316], ["O", 0.1018, 0.7096, 0.7621], ["Y", 0.892, 0.2829, 0.7979], ["O", 0.3107, 0.8039, 0.6417], ["Y", 0.1789, 0.3586, 0.5954], ["Y", 0.8654, 0.5505, 0.0989], ["O", 0.3173, 0.3473, 0.4601], ["Y", 0.9298, 0.3008, 0.3545], ["O", 0.5181, 0.0612, 0.4337], ["O", 0.3465, 0.6523, 0.8701], ["O", 0.5861, 0.2656, 0.0449], ["Y", 0.9209, 0.0508, 0.5475], ["Y", 0.4084, 0.0306, 0.2702], ["O", 0.0315, 0.1087, 0.3866], ["O", 0.8089, 0.9146, 0.3041], ["Y", 0.9007, 0.4941, 0.6017], ["O", 0.5511, 0.1961, 0.6714], ["Y", 0.6731, 0.5007, 0.3589], ["O", 0.2914, 0.0795, 0.4611], ["O", 0.6501, 0.7554, 0.7816], ["O", 0.7062, 0.4463, 0.1803], ["O", 0.5056, 0.5648, 0.6743], ["O", 0.2629, 0.6029, 0.4339], ["Y", 0.6065, 0.259, 0.844], ["Y", 0.2329, 0.8295, 0.8353], ["Y", 0.4287, 0.0626, 0.7921], ["Y", 0.617, 0.0547, 0.0538], ["O", 0.2916, 0.2249, 0.6735], ["Y", 0.3643, 0.6846, 0.294], ["Y", 0.2084, 0.0194, 0.0554], ["O", 0.3946, 0.2172, 0.2487], ["O", 0.27, 0.5116, 0.6531], ["O", 0.8086, 0.4124, 0.4601], ["Y", 0.7836, 0.2782, 0.0891], ["Y", 0.2615, 0.5949, 0.0412], ["O", 0.7544, 0.109, 0.1743], ["Y", 0.765, 0.7663, 0.9301], ["O", 0.5942, 0.0593, 0.8683]]}, "run_times": ["r²SCAN and HSE06 on the channel's crystal in our DFT code (8 atoms): 8 s on 16 vCPUs (Intel Xeon).", "melt, quench and vibrations of the glass with PET-MAD, 6 runs (102 atoms): 1,821 to 2,378 s each on 4 vCPUs (AMD EPYC).", "r²SCAN relaxation of the glass in our DFT code, 6 runs (102 atoms): 200 to 579 s each on 16 vCPUs (AMD EPYC, Intel Xeon).", "levels of the glass in our DFT code, once with HSE06 and twice with dielectric-dependent PBE0, 6 runs (102 atoms): 327 to 630 s each on 16 vCPUs (AMD EPYC, Intel Xeon).", "melt and quench of the insulator on the channel with PET-MAD, 10 runs (272 atoms): 555 to 1,531 s each on 16 vCPUs (AMD EPYC, Intel Xeon).", "r²SCAN relaxation of the stack in our DFT code, 10 runs (368 atoms): 275 to 807 s each on 16 vCPUs (AMD EPYC, Intel Xeon)."]}